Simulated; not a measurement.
{"formula": "SrSeO3", "space_group": "P2_1/c", "property": "electric field gradients and quadrupole couplings", "method": {"name": "r²SCAN", "program": "dft", "known_error": "In our tests on 74 crystals, 83 quadrupole couplings of various elements lay typically 10% from the measured ones, and within 25% four times in five, though small ones can be far off."}, "notes": ["The gradients are for atoms at rest. Vzz is the tensor's principal value of largest size. A coupling is the size of eQVzz/h, for the isotope's tabulated quadrupole moment Q (Stone, IAEA, INDC(NDS)-0833, 2021). A site's number counts its element's sites in the structure's order.", "The remaining notes are on the crystal's structure and ground state.", "The gap in r²SCAN is typically 20 to 30% too narrow, by our tests."], "structure": {"cell": {"a": 6.674, "b": 7.106, "c": 8.47, "beta": 127.18}, "sites": [["Sr", "4e", 0.1515, 0.136, 0.3747], ["Se", "4e", 0.3524, 0.665, 0.5994], ["O", "4e", 0.0964, 0.6873, 0.984], ["O", "4e", 0.2206, 0.0195, 0.9421], ["O", "4e", 0.3869, 0.5929, 0.8055]], "relaxed_in": "r²SCAN", "starting_structure": "a calculated one from the Alexandria database"}, "values": {"sites": {"Sr": {"Vzz_1e21_V_per_m2": -4.89, "asymmetry": 0.53, "isotope": "87Sr", "quadrupole_coupling_size_MHz": 36.1, "highest_NQR_line_MHz": 5.87}, "Se": {"Vzz_1e21_V_per_m2": -35.4, "asymmetry": 0.06}, "O1": {"Vzz_1e21_V_per_m2": 13.7, "asymmetry": 0.12, "Vzz_axis": "towards a neighbouring Se", "isotope": "17O", "quadrupole_coupling_size_MHz": 8.46, "highest_NQR_line_MHz": 2.53}, "O2": {"Vzz_1e21_V_per_m2": 13.9, "asymmetry": 0.18, "Vzz_axis": "towards a neighbouring Se", "isotope": "17O", "quadrupole_coupling_size_MHz": 8.63, "highest_NQR_line_MHz": 2.57}, "O3": {"Vzz_1e21_V_per_m2": 13.2, "asymmetry": 0.13, "Vzz_axis": "towards a neighbouring Se", "isotope": "17O", "quadrupole_coupling_size_MHz": 8.17, "highest_NQR_line_MHz": 2.44}}}, "ground_state": {"method": "r²SCAN", "program": "dft", "energy_above_hull_meV_per_atom": 5, "magnetic_order": "none"}, "notes_on_the_results": {"notes": ["By Löwdin's projections, O1's p orbital along the axis of Vzz holds 1.40 electrons, and the two across it 1.78 each on average; O2's p orbital along the axis of Vzz holds 1.40 electrons, and the two across it 1.79 each on average; O3's p orbital along the axis of Vzz holds 1.41 electrons, and the two across it 1.78 each on average. These counts move charge from anions to cations, so they compare only between sites with like neighbours, and to about 0.03 electron. In our tests such counts followed large changes of a gradient, but not always those of about 10%.", "The remaining notes are on the crystal's structure and ground state.", "The crystal lies 5 meV per atom above another structure of this formula, a measured one (COD 2213989) in space group P2_1/m."]}, "run_times": {"this_property": ["r²SCAN single point with electric field gradients (20 atoms, 126 k-points): 16 s on 16 vCPUs (Intel Xeon).", "r²SCAN single point (20 atoms, 126 k-points): 22 s on 16 vCPUs (Intel Xeon).", "Together these used 10 vCPU-minutes."]}}